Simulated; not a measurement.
{"formula": "Rb2Cu3AcF12", "space_group": "R-3m", "property": "a calculation that gave no result", "of": {"calculation": "a sum over the Fermi surface"}, "method": {"name": "a sum over the Fermi surface, for the crystal as relaxed in r²SCAN", "program": "dft"}, "notes": ["The remaining notes are on the crystal's structure and ground state.", "Without a U, r²SCAN can turn an insulating oxide or halide with moments into a metal.", "r²SCAN can give a metal moments that are too large, or that the real one lacks, and can choose the wrong order."], "caution": "The crystal's structure or ground state is in some doubt; see the notes after the results.", "structure": {"cell": {"a": 7.595, "c": 16.296}, "sites": [["Rb", "6c", 0, 0, 0.3939], ["Cu", "9d", 0.5, 0, 0.5], ["Ac", "3a", 0, 0, 0], ["F", "18h", 0.1219, 0.8781, 0.1428], ["F", "18h", 0.1496, 0.8504, 0.7191]], "relaxed_in": "r²SCAN", "starting_structure": "a calculated one from the Alexandria database"}, "ground_state": {"method": "r²SCAN", "program": "dft", "energy_above_hull_meV_per_atom": 25, "magnetic_order": "ferromagnetic", "kind_of_order_is_decided_in_this_method": false}, "notes_on_the_results": {"notes": ["The sums over the Fermi surface didn't settle. Its pockets are too small for the densest k-meshes that were used.", "The remaining notes are on the crystal's structure and ground state.", "The magnetic order is undecided, since the lowest states are too close to rank with confidence."]}, "run_times": {"this_calculation": ["r²SCAN single point with band energies, 50 runs (18 atoms, 400 k-points, spin-polarised): from 54 s (bands at 297 k-points) to 3.7 min (bands at 416 k-points) on 16 vCPUs, summing to 1.9 h.", "BoltzTraP2, band interpolation and Boltzmann transport, 5 runs (18 atoms, 3 bands): from 2 s (44 irreducible k-points) to 15 s (1,652 irreducible k-points) on 4 vCPUs (AMD EPYC), summing to 26 s.", "BoltzTraP2, band interpolation and Boltzmann transport, 2 runs (18 atoms, 3 bands): 70 s (4,579 irreducible k-points) and 14 min (13,131 irreducible k-points) on 32 vCPUs (Intel Xeon).", "Together these used 39 vCPU-hours."]}}